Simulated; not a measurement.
{"formula": "CeCu2Sn2", "space_group": "P4/nmm", "property": "Bader charges", "method": {"name": "r²SCAN, with Bader's analysis of the density", "program": "our DFT code", "known_error": "In our tests on over 100 crystals, our DFT code's and VASP's mean charges of an element differed by 0.01 e in the median, and by about 0.3 e at most, in perchlorates, where our DFT code's match a calculation with all the electrons."}, "notes": ["Sites are numbered by element in the order of the structure's list, and are given only where an element's atoms differ by 0.05 e or more.", "A Bader charge is not an oxidation state: in a salt it's usually smaller, and in an alloy it also counts how the atoms share the space.", "Our own script averages the atoms' charges, and gives any maximum of the density on a bond between two like atoms of a non-metal or metalloid to those atoms.", "Electrons between the atoms, as in an electride, count as an atom's unless the density has a maximum there.", "The values leave out spin–orbit coupling.", "The remaining notes are on the crystal's structure and ground state.", "r²SCAN leaves the 4f electron of trivalent Ce at the Fermi level, which can make an insulator a metal. A partly filled 4f shell has several states in r²SCAN, and a calculation can end in one that is up to 0.1 eV per atom above the lowest.", "r²SCAN can give a metal moments that are too large, or that the real one lacks, and can choose the wrong order."], "caution": "The crystal's structure or ground state is in some doubt; see the notes after the results.", "values": {"mean_charges_e": {"Ce": 1.5, "Cu": -0.43, "Sn": -0.32}, "charges_of_unlike_sites_e": {"Cu1": -0.37, "Cu2": -0.48, "Sn1": -0.21, "Sn2": -0.43}, "mean_basin_volumes_Å3": {"Ce": 22.8, "Cu": 16.7, "Sn": 24.7}}, "structure": {"origin_choice": 2, "cell": {"a": 4.487, "c": 10.491}, "sites": [["Ce", "2c", 0.25, 0.25, 0.2391], ["Cu", "2a", 0.75, 0.25, 0], ["Cu", "2c", 0.25, 0.25, 0.6335], ["Sn", "2b", 0.75, 0.25, 0.5], ["Sn", "2c", 0.25, 0.25, 0.8744]], "relaxed_in": "r²SCAN", "starting_structure": "a calculated one from the Materials Project"}, "ground_state": {"method": "r²SCAN", "program": "our DFT code", "energy_above_hull_meV_per_atom": 0, "magnetic_order": "antiferromagnetic"}, "notes_on_the_results": {"notes": ["The remaining notes are on the crystal's structure and ground state.", "Learned potentials relaxed some other structures of this formula and put them higher, and DFT didn't calculate them, so one may still be lower."]}, "run_times": {"this_property": ["Our DFT code, r²SCAN single point with Bader charges (20 atoms, 216 k-points, spin-polarised): 1.8 min on 16 vCPUs (AMD EPYC)."]}}